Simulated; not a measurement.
{"formula": "MnZrSnSe3", "space_group": "Cmcm", "property": "band gap", "method": {"name": "HSE06, without phonons or spin–orbit coupling", "program": "dft", "known_error": "In our tests HSE06 left no gap in two magnets that are measured to have one of about 1 eV or more."}, "notes": ["The calculation keeps the crystal's symmetry, so it could miss a gap that needs orbitals or charges to order, or atoms to pair.", "The remaining notes are on the crystal's structure and ground state.", "Without a U, r²SCAN+rVV10 can turn an insulating sulfide or selenide with moments into a metal, as r²SCAN did GaV₄S₈ in our tests, though most such metals had no gap in HSE06 either.", "r²SCAN+rVV10 can give a metal moments that are too large, or that the real one lacks, and can choose the wrong order."], "caution": "The crystal's structure or ground state is in some doubt; see the notes after the results.", "values": {"band_gap_eV": 0.0}, "structure": {"cell": {"a": 3.808, "b": 13.883, "c": 10.244}, "sites": [["Mn", "4c", 0, 0.4528, 0.25], ["Zr", "4a", 0, 0, 0], ["Sn", "4c", 0, 0.7902, 0.25], ["Se", "4c", 0, 0.0707, 0.25], ["Se", "8f", 0, 0.3613, 0.0376]], "relaxed_in": "r²SCAN+rVV10", "starting_structure": "a calculated one from the Alexandria database"}, "ground_state": {"method": "r²SCAN+rVV10", "program": "dft", "energy_above_hull_meV_per_atom": 190, "band_gap_eV": 0.0, "band_gap_with_spin_orbit_eV": 0.0, "magnetic_order": "antiferromagnetic"}, "notes_on_the_results": {"notes": ["The remaining notes are on the crystal's structure and ground state.", "Started from a learned potential's guess instead, DFT relaxes the crystal into another form, with space group Cmcm and 22.78 Å³ per atom, which is 13 meV per atom lower, and which the energy above the hull doesn't count."]}, "run_times": {"this_property": ["HSE06 single point with band energies, 2 runs (24 atoms, 32 k-points, bands at 10 k-points, spin-polarised): 2.8 to 3.1 min each on 32 vCPUs (Intel Xeon).", "PBEsol+U single point, 2 runs (24 atoms, 6 k-points, spin-polarised): 26 to 27 s each on 4 vCPUs (Intel Xeon).", "PBEsol+U search for the lowest filling of the orbitals (24 atoms, 6 k-points, spin-polarised, light settings): 66 s on 4 vCPUs (Intel Xeon).", "Together these used 3.3 vCPU-hours."]}}